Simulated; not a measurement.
{"formula": "RbCu2SnF8", "space_group": "P-1", "property": "relaxed structure and formation energy", "method": {"name": "r²SCAN+U (U = 3 eV on Cu)", "program": "dft", "known_error": "On oxides, oxysalts and halides of mono- and divalent Cu in our tests, each left out of the fit of its elements' energies, it missed measured formation enthalpies by 0.02 eV per atom on average. Its competing phases and elements may have used any of our builds. Put on one zero, their energies agreed within 0.13 meV per atom in nine of ten, but about one magnetic run in fifty ended in another state."}, "notes": ["A learned potential took the relaxation's first steps, and DFT finished it. No distortion of lower symmetry was looked for, except any that an order of spins or orbitals brings, so the crystal may be unstable against one.", "The values with spin–orbit coupling rest on a further run, with no atom moved and the spins started along c. All the others leave it out.", "The hull is built from a list of measured and predicted phases of these elements, in the same method. Most of those were relaxed by a learned potential and then loosely by DFT, which in a few left the potential's cell as it was.", "The energies of the metals with a U, and of O₂, F₂ and Cl₂, each have a shift that is fitted to measured formation enthalpies.", "The states at the Fermi level are averaged over about 0.1 eV.", "A label such as F1 counts that element's sites, in the structure's order.", "The formation energy is relative to bcc Rb, Cu's fitted energy, grey Sn and F₂'s fitted energy.", "Our list of phases has no other structure of this formula, so none was compared.", "r²SCAN+U can choose the wrong magnetic order, or give one to a crystal that really has none."], "caution": "Some of these results are doubtful; see the notes after them.", "values": {"formation_energy_eV_per_atom": -2.3, "energy_above_hull_meV_per_atom": 103, "band_gap_eV": 0.0, "states_at_fermi_level_per_eV_per_atom": 0.28, "unenhanced_sommerfeld_coefficient_mJ_per_K2_per_mol_of_atoms": 0.66, "density_g_per_cm3": 4.29, "volume_Å3_per_atom": 15.6, "magnetic_order": "ferromagnetic", "kind_of_order_is_decided_in_this_method": false, "net_moment_μB_per_formula_unit": 1.0, "formation_energy_with_spin_orbit_eV_per_atom": -2.298, "band_gap_with_spin_orbit_eV": 0.0, "states_at_fermi_level_with_spin_orbit_per_eV_per_atom": 0.28, "dimensions_of_bonding": 3, "is_polar": false, "nearest_neighbours_Å": {"Cu–F": 1.95, "Sn–F": 1.97, "Rb–F": 2.82}, "neighbours": {"Rb": "8 F at 2.82 to 2.95 Å", "Cu": "5 F at 1.95 to 2.22 Å", "Sn": "6 F (2 at 1.97 and 4 at 1.98 Å) [SnF₆ octahedron]", "F1 and F2": "1 Sn at 1.97 to 1.98 Å, 1 Cu at 2.10 to 2.22 Å (Sn–F–Cu 142 to 160°) and 1 Rb at 2.82 to 2.89 Å", "F3": "1 Sn at 1.98 Å and 1 Cu at 1.99 Å (Sn–F–Cu 128°)", "F4": "2 Cu at 1.95 and 2.03 Å (103° apart) and 2 Rb at 2.91 and 2.95 Å"}, "shortest_distances_of_other_pairs_Å": {"Cu–Cu": 3.11, "Rb–Cu": 3.42, "Cu–Sn": 3.57, "Rb–Sn": 3.87}, "lowest_mixture_of_other_formulas": [{"formula": "Rb2SnF6", "space_group": "P-3m1", "share_of_atoms": 0.375, "formation_energy_eV_per_atom": -3.014, "structure_is_from": "the Materials Project"}, {"formula": "CuSnF6", "space_group": "P-1", "share_of_atoms": 0.333, "formation_energy_eV_per_atom": -2.41, "structure_is_from": "the Materials Project"}, {"formula": "CuF2", "space_group": "P2_1/c", "share_of_atoms": 0.25, "formation_energy_eV_per_atom": -1.878, "structure_is_from": "the Materials Project"}, {"formula": "Cu", "share_of_atoms": 0.042}], "energy_above_that_mixture_meV_per_atom": 103}, "structure": {"cell": {"a": 4.981, "b": 5.319, "c": 7.749, "alpha": 72.9, "beta": 75.35, "gamma": 76.74}, "sites": [["Rb", "1a", 0, 0, 0], ["Cu", "2i", 0.4386, 0.4704, 0.2116], ["Sn", "1b", 0, 0, 0.5], ["F", "2i", 0.1562, 0.7462, 0.708], ["F", "2i", 0.2441, 0.7949, 0.3252], ["F", "2i", 0.284, 0.2322, 0.4504], ["F", "2i", 0.4166, 0.2884, 0.0204]], "relaxed_in": "r²SCAN+U (U = 3 eV on Cu)", "before_relaxation": {"source": "a calculated one from the Alexandria database", "space_group": "P-1", "cell": {"a": 5.079, "b": 5.389, "c": 7.806, "alpha": 74.43, "beta": 77.11, "gamma": 78.83}, "sites": [["Rb", "1a", 0, 0, 0], ["Cu", "2i", 0.4329, 0.4694, 0.2103], ["Sn", "1b", 0, 0, 0.5], ["F", "2i", 0.1589, 0.7576, 0.7075], ["F", "2i", 0.2225, 0.7858, 0.327], ["F", "2i", 0.293, 0.2313, 0.4414], ["F", "2i", 0.423, 0.2879, 0.0104]]}}, "notes_on_the_results": {"notes": ["Through its 5 F, Cu shares an edge with 1 Cu, and corners with 3 Sn. Through its 6 F, Sn shares corners with 6 Cu. That count leaves out Rb.", "The lowest calculated mixture of competing phases rests on the fitted energy of Cu, with which that metal's compounds are usually off by 0.1 eV for each of its atoms, and seldom by over 0.3. Alloys and other metal-rich compounds of Cu are left out in r²SCAN+U, and one of them might lower the mixture.", "The magnetic order is undecided, since the lowest states are too close to rank with confidence.", "Occupations of the d shells' natural orbitals, out of 1 for each spin, with U = 3 eV on Cu: Cu, majority 1.00 × 3, 0.99 × 2 and minority 1.00 × 3, 0.99, 0.59.", "The electrons with a U may settle in several states, and this is the lowest that a search found in this cell.", "Any gap is under 0.05 eV. Its Fermi level lies about 0.2 eV above a gap of about 1.9 eV, with 1 electron between them for every 12 atoms, and about 0.2 eV below a gap of about 0.8 eV, with 1 hole between them for every 12 atoms.", "The crystal comes out as a metal with its U, which suits insulators: a U favours moments, and an order of charges or orbitals that would open a gap can be missed."]}, "run_times": {"relaxation_and_ground_state": ["The learned potential PET-MAD, first guess at the structure, which DFT may not use (12 atoms): 10 s on 4 vCPUs (AMD EPYC).", "r²SCAN+U single point, 4 runs (12 atoms, spin-polarised): from 10 s (32 k-points, light settings) to 30 s (60 k-points) on 4 vCPUs (Intel Xeon), summing to 80 s.", "r²SCAN+U single point, 27 runs: from 10 s (12 atoms, 168 k-points, spin-polarised, light settings) to 6.0 min (48 atoms, 132 k-points, spin-polarised) on 16 vCPUs (Intel Xeon), summing to 19 min.", "r²SCAN+U search for the lowest filling of the orbitals, 2 runs (12 atoms, 18 k-points, spin-polarised, light settings): 15 s to 2.0 min each on 4 vCPUs (Intel Xeon).", "r²SCAN+U relaxation, 2 runs (spin-polarised, 6 steps): 29 s (12 atoms, 240 k-points) and 3.0 min (48 atoms, 60 k-points) on 16 vCPUs (Intel Xeon).", "r²SCAN+U single point with band energies, 2 runs (12 atoms, 528 k-points, spin-polarised): 37 s (bands at 29 k-points) and 68 s (bands at 658 k-points) on 16 vCPUs (Intel Xeon).", "r²SCAN+U single point with density of states (12 atoms, 120 k-points, 960-point k-mesh for the density of states, spin-polarised): 38 s on 16 vCPUs (Intel Xeon).", "r²SCAN+U+SOC single point with density of states (12 atoms, 120 k-points, 960-point k-mesh for the density of states): 2.1 min on 16 vCPUs (Intel Xeon).", "Together these used 7.6 vCPU-hours."]}}